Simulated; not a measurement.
{"formula": "CaLa3O4Se3", "space_group": "Amm2", "property": "surface energy and work function", "of": {"face": "(0 1 3)", "terminations": ["2 O, with CaSe2 at 0.63 Å beneath it as cut", "O, with O at 0.20 Å and Se at 0.62 Å beneath it as cut"]}, "method": {"name": "r²SCAN on a slab", "program": "dft", "known_error": "In our r²SCAN tests, work functions were 0.2 eV too low on average and up to 0.7 (37 faces of 16 crystals), and five elements' mean surface energies within 21% of measurement; compounds' are untested."}, "notes": ["The surface stress is rough: in our test on one face of a metal, it went from 0.8 to 1.9 N/m with the mesh and the thickness.", "The cut breaks 6.7 La–Se (3.26 to 3.48 Å), 4.0 La–O (2.36 to 2.38 Å), 2.7 Ca–Se (3.32 Å) and 1.3 Ca–O (2.39 Å) bonds per nm², for the two new faces together.", "The slab's two sides differ, so its energy and stress are their means, and any pair of numbers is in the order of the terminations.", "The slab is bare and stoichiometric. A learned potential (PET-OMat) chose its cut and starting positions, from which r²SCAN relaxed it, with its middle held. A reconstruction may have been missed, and no other thickness was tried."], "caution": "Some of these results are doubtful; see the notes after them.", "values": {"mean_surface_energy_J_per_m2": 0.6, "work_function_eV": [4.42, 4.2], "mean_tensile_surface_stress_averaged_over_directions_N_per_m": 1.0, "outer_atoms_move_out_from_slab_middle_A": [{"O": -0.08}, {"O": -0.11}]}, "structure": {"cell": {"a": 8.11, "b": 4.169, "c": 13.592}, "sites": [["Ca", "2a", 0, 0, 0], ["La", "2b", 0.5, 0, 0.0174], ["La", "4c", 0.2519, 0, 0.3432], ["O", "2a", 0, 0, 0.414], ["O", "2b", 0.5, 0, 0.4361], ["O", "4c", 0.2569, 0, 0.927], ["Se", "2b", 0.5, 0, 0.7017], ["Se", "4c", 0.1721, 0, 0.6599]], "relaxed_in": "r²SCAN", "starting_structure": "a calculated one, made by putting other elements into a structure from the Materials Project or the Crystallography Open Database and relaxing it with the learned potential PET-OMat", "slab": {"atoms": 44, "thickness_A": 12.3, "surface_cell": {"a": 8.11, "b": 9.24, "gamma": 90.0}}}, "ground_state": {"method": "r²SCAN", "program": "dft", "energy_above_hull_meV_per_atom": 43, "magnetic_order": "none"}, "notes_on_the_results": {"notes": ["The final run, on a finer mesh than the relaxation's, leaves forces of up to 0.19 eV/Å, so the moves are rough."]}, "run_times": {"this_property": ["The learned potential PET-OMat, first guess at the structure, which DFT may not use (11 atoms): 15 s on 4 vCPUs (AMD EPYC).", "The learned potential PET-OMat, screening and relaxations of candidate slabs, 3 runs (at most 112 atoms): from 56 s (1 face) to 3.9 min (13 faces) on 16 vCPUs, summing to 6.0 min.", "r²SCAN relaxation in a fixed cell, 5 runs (cell with vacuum): from 40 s (22 atoms, 81 k-points, 6 steps) to 3.3 min (66 atoms, 15 k-points, 7 steps) on 16 vCPUs, summing to 7.8 min.", "r²SCAN single point, 2 runs: 2.9 min (11 atoms, 924 k-points) and 3.5 min (44 atoms, 42 k-points, cell with vacuum) on 4 vCPUs.", "r²SCAN single point, 7 runs: from 34 s (11 atoms, 832 k-points) to 3.6 min (66 atoms, 28 k-points, cell with vacuum) on 16 vCPUs, summing to 12 min.", "r²SCAN single point with band energies, 3 runs (cell with vacuum): from 58 s to 2.3 min (both of those: 22 atoms, 104 k-points, bands at 32 k-points) on 16 vCPUs, summing to 5.0 min.", "Together these used 8.6 vCPU-hours.", "These runs were for 5 cuts of its faces together."]}}